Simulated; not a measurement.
{"formula": "ZrTiTe3", "space_group": "Cmc2_1", "property": "Bader charges", "method": {"name": "r²SCAN+rVV10, with Bader's analysis of the density", "program": "our DFT code", "known_error": "In our tests on over 100 crystals, our DFT code's and VASP's mean charges of an element differed by 0.01 e in the median, and by about 0.3 e at most, in perchlorates, where our DFT code's match a calculation with all the electrons."}, "notes": ["Sites are numbered by element in the order of the structure's list, and are given only where an element's atoms differ by 0.05 e or more.", "A Bader charge is not an oxidation state: in a salt it's usually smaller, and in an alloy it also counts how the atoms share the space.", "Our own script averages the atoms' charges, and gives any maximum of the density on a bond between two like atoms of a non-metal or metalloid to those atoms.", "Electrons between the atoms, as in an electride, count as an atom's unless the density has a maximum there.", "The values leave out spin–orbit coupling.", "The remaining notes are on the crystal's structure and ground state.", "r²SCAN+rVV10 can give a metal moments that are too large, or that the real one lacks, and can choose the wrong order."], "caution": "The crystal's structure or ground state is in some doubt; see the notes after the results.", "structure": {"cell": {"a": 3.97, "b": 20.589, "c": 6.906}, "sites": [["Zr", "4a", 0, 0.1591, 0], ["Ti", "4a", 0, 0.3366, 0.0732], ["Te", "4a", 0, 0.076, 0.6843], ["Te", "4a", 0, 0.2438, 0.3755], ["Te", "4a", 0, 0.411, 0.7132]], "relaxed_in": "r²SCAN+rVV10", "starting_structure": "a calculated one from the Alexandria database"}, "values": {"mean_charges_e": {"Zr": 1.64, "Ti": 1.32, "Te": -0.99}, "charges_of_unlike_sites_e": {"Te1": -0.87, "Te2": -1.23, "Te3": -0.86}, "mean_basin_volumes_Å3": {"Zr": 15.5, "Ti": 12.5, "Te": 37.7}}, "ground_state": {"method": "r²SCAN+rVV10", "program": "our DFT code", "energy_above_hull_meV_per_atom": 90, "magnetic_order": "ferromagnetic", "kind_of_order_is_decided_in_this_method": false}, "notes_on_the_results": {"notes": ["The remaining notes are on the crystal's structure and ground state.", "Another structure of this formula, one from Alexandria in space group P2_1/m, lies 72 meV per atom below the crystal.", "The magnetic order is undecided, since the lowest states are too close to rank with confidence."]}, "run_times": {"this_property": ["Our DFT code, r²SCAN+rVV10 single point with Bader charges (10 atoms, 320 k-points, spin-polarised): 36 s on 16 vCPUs (AMD EPYC)."]}}